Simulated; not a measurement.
{"film": "amorphous Ga–Zn oxide (Ga:Zn = 2:1)", "defect": "one added H", "series": "Added H atoms in amorphous Ga–Zn oxide (Ga:Zn = 2:1), from site to site", "method": "Plane-wave PAW DFT in our DFT code, at the one k-point (¼, ¼, ¼) and at the film's own fixed lattice. r²SCAN found the structures, with the middle of a smooth cutoff at 330 eV in the searches and then at 540 eV. HSE06, DD-PBE0 and HISS are single points at those structures, at 510 eV. DD-PBE0 has 1/ε∞ = 0.313 of exact exchange, by the film's calculated ε∞, and HISS is a double range-separated hybrid. An even number of electrons was relaxed without spin, and then tested for a lower magnetic state in r²SCAN, but in the hybrids only at saddles with a narrow gap. \"HSE06, relaxed\" is no single point, but has each structure converged again in HSE06. At each charge DFT relaxed starting structures about the site, and for a full shell that stayed there a learned potential proposed more. The lowest form at the site was taken, which needn't be the lowest in the cell. Where hops were searched, it then settled, step by step, into any lower minimum that it reaches with its electrons kept, either over less than 0.2 eV or, if that minimum is no hop away, by a way no higher than its lowest hop. Values are for the settled form unless they say otherwise. H was searched throughout one sphere, of radius 3.5 Å about an O, so its forms lie at different places. At +1 it's a hydroxyl. At −1 it was searched as H⁻ on metal, and separately as a hydroxyl beside two electrons that metals trap within 4.2 Å of the H, and a level takes the lower of those in each method unless it says otherwise. That second search mostly began by drawing two metals together as the O between them made way. It had no learned potential, hops or settling, so how fast its form arises is unknown, and charge 0 wasn't started from it. A formation energy has the Fermi level at the conduction edge, counts O from ½O₂ and H from ½H₂ at rest, and has Kumagai and Oba's correction for a charge's images. A level (q/q′) is the Fermi level at which those charges tie. Levels are counted from the same method's conduction edge in the perfect cell, with its atoms at rest, so a negative one is in the gap and a positive one in the band. That edge is at Γ, from a 2×2×2 mesh. Electrons that spread over more than a quarter of the atoms are the band's, and give no value. Atoms' shares and charges, lengths and harmonic wavenumbers are r²SCAN's. A free energy adds the ideal gas and three modes for each atom that comes or goes, and no other change in the film's vibrations or edges. To see whether the glass itself had relaxed, each full shell's form was undone, with any missing O put back in the best of up to 25 holes. A form one hop away wasn't, and may include such a gain. It's the end of one of the lowest few hops, and others may end lower. In, Ga and Zn count as bonded to O within 2.65, 2.35 and 2.5 Å, and to H within 2.45, 2.2 and 2.25. A bond to O is broken or made if it passes that by 0.15 Å on both sides. Coordinates are in Å from the O, the vacant site, the H or the middle of two H.", "film's_making": "The film is modelled by 8 cubic, periodic and stoichiometric cells of 168 atoms, with no surface and no hydrogen of their own. A learned potential cooled each from a melt, at 10 K/ps from 1,900 to 700 K, at no pressure. r²SCAN relaxed the cells to zero pressure, though a cube keeps a shear stress of about 1 GPa, and aged them: it put a vacancy (neutral, and +2) or a proton at each O, or a hydride beside each metal atom, relaxed, undid that and relaxed again, and kept any form that was over 0.04 eV lower with no O–O or metal–metal bond. A wider search can still find lower ones. A sputtered or ALD film isn't made so, and its structure may differ.", "known_errors": "At 34 sites r²SCAN's search was repeated with twice the effort and another seed. Of their 60 forms, 49 kept their energy within 0.05 eV. Seven came out lower, by up to 0.4 eV (about 30% of r²SCAN's gap), and four higher, by up to 0.75. Forms in five compositions were relaxed again in cells eight times as large, in r²SCAN at the lower cutoff and with no new search. Some bare vacancies then gave their electrons to the band, and fell by 0.4 to 1.5 eV (30% of r²SCAN's gap or more), so the small cell can hold forms that a film wouldn't. They were all three neutral ones whose filled level lay within 0.3 eV of the conduction edge, three of 13 from there to 0.7, and seven of nine at +1 within 0.6, but none of 13 deeper forms. With electrons kept at the defect, 39 levels moved by 0.05 eV (root mean square; 4% of that gap), and 81 formation energies by 0.06, but 20 others, in which more than five atoms move over 0.5 Å, by 0.18 (15%). At the same structures, 16 r²SCAN levels differed in VASP by 0.04 eV, and 40 formation energies by 0.07 (root mean squares; 3 and 5% of the gap). From each method's conduction edge, 29 levels lay on average 0.57 eV higher in r²SCAN than in the RPA with G₀W₀'s edge, and 0.40 higher in HSE06 (19 and 14% of G₀W₀'s gap). DD-PBE0's and HISS's differed from the RPA's by 2 and 5% of it (root mean squares), though their gaps are 17% wider. Those tests were made before the hydroxyl was searched at −1. With about twice the starts its energy stayed within 0.05 eV at 17 of 24 sites, fell at six, by up to 0.3 eV (about 25% of r²SCAN's gap), and rose at one, by 0.4. A site then also starts from the whole cell's other minima, which lowered about one in eight, by a median of 0.3 eV and up to 1.2. Others may be missed by as much. In cells eight times as large, 20 forms with two electrons trapped beside one H were relaxed again too. Five of the nine whose filled level lay over r²SCAN's conduction edge or within 0.3 eV of it gave them to the band, but none of 11 deeper ones. With their electrons kept, their levels moved by 0.05 eV (root mean square; 3% of r²SCAN's gap). With the hydroxyl, 13 r²SCAN levels differed in VASP by 0.02 eV (2% of the gap), and 11 lay on average 0.57 eV over the RPA's, HSE06's 0.36 over, DD-PBE0's 0.04 under and HISS's 0.06 over (19, 12, 1 and 2% of G₀W₀'s gap). The correction for images puts its whole charge at the H, which by a model of two point charges lowers its level by about 0.02 eV.", "lab_check": "We found no measured thermodynamic level or formation energy of this defect in an amorphous film, so those and their trends with composition are unchecked. r²SCAN and HSE06 make H a shallow donor in crystalline ZnO, In₂O₃ and β-Ga₂O₃, as H or muonium is observed to be, while DD-PBE0 and HISS put its (+1/−1) level 0.3 eV under β-Ga₂O₃'s conduction edge. In dense amorphous InGaZnO₄ each method makes the lowest H⁺ stabler than the lowest H⁻ up to the conduction edge, in all eight cells, and in HSE06 no neutral atom was stable at any of 58 sites, as measured carriers and muons imply. A hydroxyl beside two trapped electrons, which was searched after that check, is stabler than the cell's lowest H⁺ at the edge in one of them in DD-PBE0 and HISS, and in none in r²SCAN or HSE06. With no bar set, H⁻'s filled level there (at the 50 or so sites where it stood out from the valence band) was on average 27% shallower in HSE06 than a measured state that grows with H but may be OH's, and 3 to 6% deeper in HISS and DD-PBE0. Five of hydrogen's harmonic wavenumbers in crystalline ZnO and In₂O₃ were 5.3% from measured ones in r²SCAN (root mean square, with the stretches' anharmonicity taken out), which just misses our bar of 5%. HSE06's gap of amorphous InGaZnO₄ is 21% under measured ones, and DD-PBE0's and HISS's are 8 to 9% over.", "cell": {"atoms": "Ga48 Zn24 O96", "side_Å": 12.94, "film's_density_g/cm³": 5.08}, "site": "cell 8, site 138, an O that was chosen at random, apart from its cell's others, but its defect then led to a lower form of the cell, in which it needn't be a typical one", "cell's_gap_eV": {"r²SCAN": 1.85, "HSE06": 3.09, "DD-PBE0": 4.43, "HISS": 4.01, "HSE06, relaxed": 3.12}, "calculated_static_permittivity_in_the_correction": 10.4, "charges": [{"charge": "+1", "starting_structures": "57, of which 11 went to another place or bonding", "hydrogen_is": "a hydroxyl", "hydrogen": [{"nearest_O_Å": 0.975, "next_O_Å": 1.93, "between_those_O_Å": 2.88, "nearest_O's_metals": "Ga at 1.91 Å (5 O), Zn at 1.94 Å (4 O)", "Bader_charge_e": 0.6}], "from_the_chosen_site_Å": 2.65, "film's_change": {"furthest_move": "Zn by 0.80 Å", "move_over_0.5_Å": "1 Zn, 1 O and 1 Ga", "bonds_broken": "1 Ga–O and 1 Zn–O"}, "atoms_within_3.5_Å_xyz": "H 0.00 0.00 0.00; O -0.32 -0.89 -0.25; O 0.19 1.90 0.25; Zn -1.78 -0.41 -1.43; Ga 1.01 -2.18 0.20; O 1.10 -1.52 2.03; O -2.09 1.44 -1.11; Ga -0.57 2.51 -1.33; O 2.38 -1.45 -0.95; Zn -0.20 -0.38 2.99; Ga 2.00 2.27 0.60; Ga -1.16 2.49 1.50; O -1.32 1.11 2.70; O 2.21 1.49 2.27", "H's_wavenumbers_cm⁻¹": [3541, 1155, 619], "formation_energy_eV": {"r²SCAN": -0.19, "HSE06": 0.05, "DD-PBE0": 0.58, "HISS": 0.37, "HSE06, relaxed": 0.06}, "of_which_the_images'_correction_in_r²SCAN_eV": 0.12}, {"charge": "0", "searched_without": "any start from the hydroxyl beside trapped electrons, which with one electron may be a form too, and the lowest", "starting_structures": "2, of which 2 gave electrons to the conduction band", "no_form": "r²SCAN found none here, and the hybrids weren't tried."}, {"charge": "−1", "searched_as": "H⁻ on metal", "starting_structures": "45, of which 6 went to another place or bonding", "hydrogen_is": "H on metal", "hydrogen": [{"nearest_O_Å": 2.406, "its_metals": "Zn at 1.63 Å (3 O), Zn at 1.67 Å (3 O)", "Bader_charge_e": -0.43}], "from_the_chosen_site_Å": 3.13, "film's_change": {"furthest_move": "Zn by 0.82 Å", "move_over_0.5_Å": "2 Zn", "bonds_broken": "2 Zn–O"}, "atoms_within_3.5_Å_xyz": "H 0.00 0.00 0.00; Zn 0.18 0.16 -1.61; Zn 1.12 0.01 1.23; O -1.90 -1.33 0.64; O 0.72 1.84 1.70; Zn -2.55 0.43 1.05; O 1.83 -0.59 -2.10; Ga -2.04 -1.80 -1.15; O -1.32 -0.81 -2.54; O -0.19 1.94 -2.29; O 2.81 -0.93 0.75; Zn -0.92 -2.12 2.11; O 0.99 -1.38 2.64; Ga 0.77 3.13 0.40; O -2.87 1.38 -0.73; O 2.08 2.57 -0.87; Ga 2.89 -1.63 -1.05", "H's_wavenumbers_cm⁻¹": [1733, 996, 494], "highest_filled_Kohn–Sham_level_with_over_8%_on_H,_where_near_or_over_the_valence_edge_eV": {"r²SCAN": -1.7, "HSE06": -2.86, "DD-PBE0": -4.18, "HISS": -3.74, "HSE06, relaxed": -2.83}, "formation_energy_eV": {"r²SCAN": 0.25, "HSE06": 0.05, "DD-PBE0": -0.51, "HISS": -0.33, "HSE06, relaxed": 0.03}, "of_which_the_images'_correction_in_r²SCAN_eV": 0.12, "to_add_for_a_free_energy_eV": {"for its H, against 0.05 bar of H₂": {"100 °C": 0.31}}}, {"charge": "−1", "searched_as": "a hydroxyl beside two trapped electrons", "starting_structures": "88, of which 21 went to another place or bonding, 5 gave electrons to the conduction band and 6 trapped their charge elsewhere in the film", "hydrogen_is": "a hydroxyl", "hydrogen": [{"nearest_O_Å": 0.973, "next_O_Å": 1.98, "between_those_O_Å": 2.92, "nearest_O's_metals": "Zn at 1.93 Å (4 O), Ga at 1.94 Å (6 O)", "Bader_charge_e": 0.59}], "trapped_electrons": {"of_the_highest_filled_level": "Ga with 3 O has 25% (and gains 0.82 e), Zn with 3 O has 20% (and gains 0.37 e)", "closest_of_those_metals": "Ga–Zn at 2.33 Å, against 3.11 in the perfect film"}, "from_the_chosen_site_Å": 2.62, "film's_change": {"furthest_move": "O by 1.84 Å", "move_over_0.5_Å": "5 O, 1 Zn and 1 Ga", "bonds_broken": "3 Ga–O and 2 Zn–O", "bonds_made": "1 Ga–O and 1 Zn–O"}, "atoms_within_3.5_Å_xyz": "H 0.00 0.00 0.00; O -0.43 -0.86 -0.13; O 0.29 1.95 0.15; Zn -1.66 -0.44 -1.54; Ga 1.04 -2.13 -0.03; O 2.40 -0.66 -0.16; O -2.00 1.45 -1.26; O 1.15 -1.63 1.97; Zn -0.12 -0.43 2.84; Ga -0.49 2.53 -1.42; Ga -1.04 2.49 1.43; O -1.21 1.10 2.61; Ga 2.11 2.31 0.47; Zn 2.71 -0.43 1.79; O 1.29 -2.49 -1.89", "H's_wavenumbers_cm⁻¹": [3592, 1086, 694], "trapped_electrons'_Kohn–Sham_level_eV": {"r²SCAN": -0.52, "HSE06": -1.25, "DD-PBE0": -2.42, "HISS": -1.82, "HSE06, relaxed": -1.25}, "formation_energy_eV": {"r²SCAN": 0.21, "HSE06": -0.05, "DD-PBE0": -0.6, "HISS": -0.43, "HSE06, relaxed": -0.07}, "of_which_the_images'_correction_in_r²SCAN_eV": 0.16, "relaxed_at_+1,_in_r²SCAN_at_the_lower_cutoff": {"over_the_form_given_at_+1_eV": 0.55, "film's_furthest_atom_from_its_first_place_Å": 1.55}}], "level_(+1/−1)_from_the_conduction_edge_eV": {"r²SCAN": 0.2, "HSE06": -0.05, "DD-PBE0": -0.59, "HISS": -0.4, "HSE06, relaxed": -0.07}, "that_level_with_each_form_at_−1_eV": {"searched as H⁻ on metal": {"r²SCAN": 0.22, "HSE06": 0.0, "DD-PBE0": -0.54, "HISS": -0.35, "HSE06, relaxed": -0.02}, "searched as a hydroxyl beside two trapped electrons": {"r²SCAN": 0.2, "HSE06": -0.05, "DD-PBE0": -0.59, "HISS": -0.4, "HSE06, relaxed": -0.07}}, "stable_charge_at_the_conduction_edge,_before_any_hop": {"r²SCAN": "+1", "HSE06": "−1", "DD-PBE0": "−1", "HISS": "−1", "HSE06, relaxed": "−1"}, "those_methods_agree_on_it": false, "notes": ["Adding this defect and undoing it lowered the cell by 0.25 eV in r²SCAN, so the search began again from the lower cell, in which the chosen O may have moved, and all values are counted from that.", "At charge +1, the film doesn't go back once the defect is undone, but in r²SCAN stays 0.22 eV over where it began.", "In the second form at −1, the film doesn't go back once the defect is undone, but in r²SCAN stays 0.89 eV over where it began."], "note_on_the_runs": "A run of rough relaxations has up to four, with the time of all and the steps of the longest.", "run_times": ["rough r²SCAN relaxations of a search, in our DFT code, 86 runs (168 to 169 atoms): 98 to 3,078 s each on 4 vCPUs (AMD EPYC, Intel Xeon).", "relaxations with a learned potential, and not DFT, 4 runs (169 atoms): 6 to 8 s each on one shared H100.", "r²SCAN relaxation and single point, in our DFT code, 8 runs (168 to 169 atoms): 192 to 366 s each on 8 vCPUs (AMD EPYC, Intel Xeon).", "single points in HSE06, DD-PBE0, HISS, with the search for lower states, in our DFT code, 2 runs (169 atoms): 50 to 55 s each on one H100.", "HSE06 relaxation and single point, in our DFT code, 2 runs (169 atoms): 24 to 25 s each on one H100.", "r²SCAN force constants by finite differences, in our DFT code, 3 runs (169 atoms): 180 to 797 s each on 8 vCPUs (AMD EPYC, Intel Xeon).", "the molecule H₂ in each method, in our DFT code (2 atoms): 56 s on one H200.", "single points in HSE06, DD-PBE0, HISS, with the search for lower states, in our DFT code, 2 runs (168 to 169 atoms): 736 to 888 s each on 16 vCPUs (AMD EPYC).", "HSE06 relaxation and single point, in our DFT code, 2 runs (168 to 169 atoms): 514 to 676 s each on 16 vCPUs (AMD EPYC, Intel Xeon).", "single points in r²SCAN, HSE06, DD-PBE0, HISS, with the search for lower states, in our DFT code (168 atoms): 3,124 s on 32 vCPUs (Intel Xeon).", "single points in HSE06, with the search for lower states, in our DFT code (168 atoms): 38 s on one H100."]}